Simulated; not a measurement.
{"material": "monolayer h-BN on Fe(110)", "family": "monolayer boron nitride on conductors", "design": {"channel": "h-BN", "contact": "Fe", "face": null}, "system": "monolayer h-BN on Fe(110)", "channel": "h-BN", "contact": "Fe", "contact_structure": "bcc", "contact_face": "(110)", "method": "One unstrained sheet on a slab of the contact, relaxed in r²SCAN+rVV10 by our DFT code, with 0.1 eV of Gaussian smearing, from a structure that the learned potential PET-MAD had chosen and relaxed. The free sheet's HSE06 band edges, with spin–orbit shifts from r²SCAN in VASP, are placed by the electrostatic potential at the sheet's innermost atoms. The values are the cells' weighted mean.", "check_against_measurements": {"summary": "Against published spectra on nine clean conductors (graphite, and faces of Cu, Ni, Pt, Ir, Rh and Ru, such as those of Fernandez et al.), the hole barriers were all too low, by 0.49 eV on average. The change from one contact to another was 0.40 eV off (root mean square), against 0.93 for predicting no change, or 0.39 against 0.52 without Ni. Rh counts at the upper of its two bands, and Ru at an upper band that was read by eye from a figure of Brugger et al. (2008). With the value that they state, the change is 1.14 eV off, against 1.44. A tenth measured contact gave no result. The other properties, the metallic compounds and the layered conductors but graphite weren't compared. These figures are from single relaxations, with no second start close to the contact.", "properties": {"hole barrier": {"bar": "missed, with an error in a change of 1.14 eV if Ru counts at its source's own value, against a bar of 0.40 and 1.44 for predicting no change, though the least resolved change rests on the 0.40 eV that its upper band gives", "least_change_taken_as_resolved": "0.4 eV"}}}, "known_limit": "A grown sheet's large moiré, with its tightly and loosely bound regions, isn't represented. Free h-BN's calculated conduction edge lies at Γ and near the vacuum level, so it is probably a diffuse state outside the sheet, which a contact would move. It was shifted rigidly all the same. The barrier to the sheet's own band at K is about 0.5 eV higher.", "limits": "This is an ideal, clean and static contact to an undoped sheet, unlike a metal that is evaporated straight onto one. The free sheet's edges are moved rigidly, which leaves out the contact's screening of the gap and the mixing of their states. Barriers read from transistors can be far lower. Only pure Fe, Co and Ni have spin, and no charge density wave is looked for, though a contact's free top layer can relax into one. The sheet can shift one thin slab's work function by up to about 0.3 eV.", "caution": "Some of these results are doubtful; see the notes after them.", "definitions": "The electron barrier is the sheet's conduction edge less the Fermi level, and the hole barrier the Fermi level less its valence edge. The spacing is between the two facing planes of atoms. The work of separation parts the two without letting either relax.", "free_sheet": {"structure": "honeycomb", "lattice_A": [2.499, 2.499], "ionisation_energy_eV": 6.576, "electron_affinity_eV": 0.955}, "values": {"electron_barrier_eV": 2.219, "hole_barrier_eV": 3.402, "work_function_of_slab_underside_eV": 5.02, "vacuum_level_change_on_adding_sheet_eV": -1.391, "rigid_work_of_separation_J_per_m2": 1.21, "spacing_between_outer_planes_A": 2.156}, "cells": [{"contact_thickness": "5 planes", "contact_strains": [0.0102, -0.0102], "area_A2": 86.56, "weight": 0.5, "values": {"electron_barrier_eV": 2.219, "hole_barrier_eV": 3.402, "work_function_of_slab_underside_eV": 5.03, "vacuum_level_change_on_adding_sheet_eV": -1.402, "rigid_work_of_separation_J_per_m2": 1.223, "spacing_between_outer_planes_A": 2.157}, "largest_force_eV_per_A": 0.024, "structure_from_learned_potential": {"cell_A": [[-7.498, 4.329, 0.0], [-8.748, -6.494, 0.0], [0.0, 0.0, 23.352]], "symbols": ["B", "N", "B", "N", "B", "N", "B", "N", "B", "N", "B", "N", "B", "N", "B", "N", "B", "N", "B", "N", "B", "N", "B", "N", "B", "N", "B", "N", "B", "N", "B", "N", "Fe", "Fe", "Fe", "Fe", "Fe", "Fe", "Fe", "Fe", "Fe", "Fe", "Fe", "Fe", "Fe", "Fe", "Fe", "Fe", "Fe", "Fe", "Fe", "Fe", "Fe", "Fe", "Fe", "Fe", "Fe", "Fe", "Fe", "Fe", "Fe", "Fe", "Fe", "Fe", "Fe", "Fe", "Fe", "Fe", "Fe", "Fe", "Fe", "Fe", "Fe", "Fe", "Fe", "Fe", "Fe", "Fe", "Fe", "Fe", "Fe", "Fe", "Fe", "Fe", "Fe", "Fe", "Fe", "Fe", "Fe", "Fe", "Fe", "Fe", "Fe", "Fe", "Fe", "Fe", "Fe", "Fe", "Fe", "Fe", "Fe", "Fe", "Fe", "Fe", "Fe", "Fe", "Fe"], "positions_A": [[-15.243, -3.304, 16.11], [-15.239, -1.862, 16.233], [-11.495, -5.475, 16.166], [-11.498, -4.025, 16.244], [-12.739, -3.288, 16.137], [-12.747, -1.866, 16.28], [-13.982, -1.154, 16.138], [-13.997, 0.291, 16.232], [-9.002, -5.479, 16.141], [-8.996, -4.032, 16.228], [-10.247, -3.31, 16.125], [-10.253, -1.868, 16.242], [-11.513, -1.164, 16.135], [-11.502, 0.282, 16.173], [-7.746, -3.305, 16.14], [-7.746, -1.864, 16.345], [-8.996, -1.147, 16.162], [-9.004, 0.301, 16.255], [-10.249, 1.017, 16.106], [-10.245, 2.462, 16.272], [-5.252, -3.316, 16.105], [-5.241, -1.875, 16.255], [-6.498, -1.15, 16.181], [-6.496, 0.297, 16.27], [-7.747, 1.018, 16.131], [-7.736, 2.461, 16.262], [-3.997, -1.145, 16.132], [-4.004, 0.302, 16.257], [-5.248, 1.021, 16.105], [-5.237, 2.474, 16.176], [-1.494, -1.143, 16.191], [-1.5, 0.295, 16.352], [-15.319, -1.805, 14.174], [-11.517, 0.255, 14.116], [-9.152, 0.282, 14.142], [-6.543, 0.233, 14.214], [-5.225, 2.495, 14.115], [-11.412, -4.07, 14.18], [-10.174, -1.924, 14.18], [-7.705, -1.78, 14.243], [-4.056, 0.438, 14.144], [-1.549, 0.218, 14.24], [-8.997, -4.029, 14.14], [-6.594, -3.996, 14.173], [-5.17, -2.005, 14.14], [-2.714, -1.8, 14.215], [-0.096, -1.862, 14.145], [-7.748, -4.762, 12.295], [-5.499, -3.752, 12.295], [-10.748, 1.587, 12.295], [-8.498, 2.598, 12.295], [-6.249, 3.608, 12.295], [-12.747, -1.876, 12.295], [-10.498, -0.866, 12.295], [-8.248, 0.144, 12.295], [-5.999, 1.154, 12.295], [-12.497, -4.329, 12.295], [-10.248, -3.319, 12.295], [-7.998, -2.309, 12.295], [-5.749, -1.299, 12.295], [-3.499, -0.289, 12.295], [-1.25, 0.722, 12.295], [-8.998, -4.04, 10.504], [-6.748, -3.03, 10.504], [-4.499, -2.02, 10.504], [-2.25, -1.01, 10.504], [-8.748, -6.494, 10.504], [-13.997, -1.154, 10.504], [-11.747, -0.144, 10.504], [-9.498, 0.866, 10.504], [-7.248, 1.876, 10.504], [-4.999, 2.886, 10.504], [-11.497, -2.598, 10.504], [-9.248, -1.587, 10.504], [-6.998, -0.577, 10.504], [-4.749, 0.433, 10.504], [-2.499, 1.443, 10.504], [-10.248, -3.319, 8.7], [-7.998, -2.309, 8.7], [-5.749, -1.299, 8.7], [-3.499, -0.289, 8.7], [-9.998, -5.772, 8.7], [-7.748, -4.762, 8.7], [-5.499, -3.752, 8.7], [-10.748, 1.587, 8.7], [-8.498, 2.598, 8.7], [-6.249, 3.608, 8.7], [-12.747, -1.876, 8.7], [-10.498, -0.866, 8.7], [-8.248, 0.144, 8.7], [-5.999, 1.154, 8.7], [-3.749, 2.165, 8.7], [-11.497, -2.598, 7.0], [-9.248, -1.587, 7.0], [-6.998, -0.577, 7.0], [-4.749, 0.433, 7.0], [-2.499, 1.443, 7.0], [-8.998, -4.04, 7.0], [-6.748, -3.03, 7.0], [-4.499, -2.02, 7.0], [-2.25, -1.01, 7.0], [-8.748, -6.494, 7.0], [-13.997, -1.154, 7.0], [-11.747, -0.144, 7.0], [-9.498, 0.866, 7.0], [-7.248, 1.876, 7.0], [-4.999, 2.886, 7.0]]}, "structure_after_dft": {"cell_A": [[-7.498, 4.329, 0.0], [-8.748, -6.494, 0.0], [0.0, 0.0, 23.352]], "symbols": ["B", "N", "B", "N", "B", "N", "B", "N", "B", "N", "B", "N", "B", "N", "B", "N", "B", "N", "B", "N", "B", "N", "B", "N", "B", "N", "B", "N", "B", "N", "B", "N", "Fe", "Fe", "Fe", "Fe", "Fe", "Fe", "Fe", "Fe", "Fe", "Fe", "Fe", "Fe", "Fe", "Fe", "Fe", "Fe", "Fe", "Fe", "Fe", "Fe", "Fe", "Fe", "Fe", "Fe", "Fe", "Fe", "Fe", "Fe", "Fe", "Fe", "Fe", "Fe", "Fe", "Fe", "Fe", "Fe", "Fe", "Fe", "Fe", "Fe", "Fe", "Fe", "Fe", "Fe", "Fe", "Fe", "Fe", "Fe", "Fe", "Fe", "Fe", "Fe", "Fe", "Fe", "Fe", "Fe", "Fe", "Fe", "Fe", "Fe", "Fe", "Fe", "Fe", "Fe", "Fe", "Fe", "Fe", "Fe", "Fe", "Fe", "Fe", "Fe", "Fe", "Fe", "Fe"], "positions_A": [[-15.252, -3.298, 16.565], [-15.246, -1.856, 16.701], [-11.519, -5.461, 16.557], [-11.525, -4.013, 16.715], [-12.758, -3.287, 16.805], [-12.763, -1.862, 16.974], [-13.998, -1.149, 16.778], [-14.01, 0.285, 16.702], [-9.007, -5.467, 16.557], [-9.018, -4.024, 16.668], [-10.272, -3.3, 16.574], [-10.281, -1.859, 16.715], [-11.527, -1.154, 16.806], [-11.518, 0.28, 16.685], [-7.763, -3.312, 16.557], [-7.766, -1.864, 16.694], [-9.024, -1.14, 16.556], [-9.018, 0.305, 16.676], [-10.268, 1.018, 16.563], [-10.264, 2.462, 16.67], [-5.266, -3.318, 16.566], [-5.26, -1.872, 16.67], [-6.511, -1.142, 16.561], [-6.511, 0.305, 16.67], [-7.763, 1.025, 16.561], [-7.753, 2.468, 16.67], [-4.015, -1.142, 16.56], [-4.02, 0.305, 16.676], [-5.262, 1.03, 16.563], [-5.248, 2.483, 16.684], [-1.513, -1.143, 16.561], [-1.515, 0.305, 16.695], [-15.281, -1.82, 14.479], [-11.573, 0.182, 14.446], [-9.153, 0.348, 14.492], [-6.554, 0.219, 14.487], [-5.191, 2.579, 14.446], [-11.474, -4.011, 14.482], [-10.255, -1.905, 14.482], [-7.754, -1.843, 14.613], [-4.124, 0.399, 14.492], [-1.527, 0.286, 14.614], [-9.02, -4.024, 14.469], [-6.563, -4.03, 14.479], [-5.152, -1.959, 14.499], [-2.712, -1.786, 14.485], [-0.127, -1.913, 14.499], [-7.748, -4.762, 12.35], [-5.499, -3.752, 12.35], [-10.748, 1.587, 12.35], [-8.498, 2.598, 12.35], [-6.249, 3.608, 12.35], [-12.747, -1.876, 12.35], [-10.498, -0.866, 12.35], [-8.248, 0.144, 12.35], [-5.999, 1.154, 12.35], [-12.497, -4.329, 12.35], [-10.248, -3.319, 12.35], [-7.998, -2.309, 12.35], [-5.749, -1.299, 12.35], [-3.499, -0.289, 12.35], [-1.25, 0.722, 12.35], [-8.998, -4.04, 10.322], [-6.748, -3.03, 10.322], [-4.499, -2.02, 10.322], [-2.25, -1.01, 10.322], [-8.748, -6.494, 10.322], [-13.997, -1.154, 10.322], [-11.747, -0.144, 10.322], [-9.498, 0.866, 10.322], [-7.248, 1.876, 10.322], [-4.999, 2.886, 10.322], [-11.497, -2.598, 10.322], [-9.248, -1.587, 10.322], [-6.998, -0.577, 10.322], [-4.749, 0.433, 10.322], [-2.499, 1.443, 10.322], [-10.248, -3.319, 8.311], [-7.998, -2.309, 8.311], [-5.749, -1.299, 8.311], [-3.499, -0.289, 8.311], [-9.998, -5.772, 8.311], [-7.748, -4.762, 8.311], [-5.499, -3.752, 8.311], [-10.748, 1.587, 8.311], [-8.498, 2.598, 8.311], [-6.249, 3.608, 8.311], [-12.747, -1.876, 8.311], [-10.498, -0.866, 8.311], [-8.248, 0.144, 8.311], [-5.999, 1.154, 8.311], [-3.749, 2.165, 8.311], [-11.497, -2.598, 6.323], [-9.248, -1.587, 6.323], [-6.998, -0.577, 6.323], [-4.749, 0.433, 6.323], [-2.499, 1.443, 6.323], [-8.998, -4.04, 6.323], [-6.748, -3.03, 6.323], [-4.499, -2.02, 6.323], [-2.25, -1.01, 6.323], [-8.748, -6.494, 6.323], [-13.997, -1.154, 6.323], [-11.747, -0.144, 6.323], [-9.498, 0.866, 6.323], [-7.248, 1.876, 6.323], [-4.999, 2.886, 6.323]]}}, {"contact_thickness": "6 planes", "contact_strains": [0.0102, -0.0102], "area_A2": 86.56, "weight": 0.5, "values": {"electron_barrier_eV": 2.219, "hole_barrier_eV": 3.401, "work_function_of_slab_underside_eV": 5.01, "vacuum_level_change_on_adding_sheet_eV": -1.381, "rigid_work_of_separation_J_per_m2": 1.198, "spacing_between_outer_planes_A": 2.154}, "largest_force_eV_per_A": 0.026, "structure_from_learned_potential": {"cell_A": [[-7.498, 4.329, 0.0], [-8.748, -6.494, 0.0], [0.0, 0.0, 25.114]], "symbols": ["B", "N", "B", "N", "B", "N", "B", "N", "B", "N", "B", "N", "B", "N", "B", "N", "B", "N", "B", "N", "B", "N", "B", "N", "B", "N", "B", "N", "B", "N", "B", "N", "Fe", "Fe", "Fe", "Fe", "Fe", "Fe", "Fe", "Fe", "Fe", "Fe", "Fe", "Fe", "Fe", "Fe", "Fe", "Fe", "Fe", "Fe", "Fe", "Fe", "Fe", "Fe", "Fe", "Fe", "Fe", "Fe", "Fe", "Fe", "Fe", "Fe", "Fe", "Fe", "Fe", "Fe", "Fe", "Fe", "Fe", "Fe", "Fe", "Fe", "Fe", "Fe", "Fe", "Fe", "Fe", "Fe", "Fe", "Fe", "Fe", "Fe", "Fe", "Fe", "Fe", "Fe", "Fe", "Fe", "Fe", "Fe", "Fe", "Fe", "Fe", "Fe", "Fe", "Fe", "Fe", "Fe", "Fe", "Fe", "Fe", "Fe", "Fe", "Fe", "Fe", "Fe", "Fe", "Fe", "Fe", "Fe", "Fe", "Fe", "Fe", "Fe", "Fe", "Fe", "Fe", "Fe", "Fe", "Fe", "Fe", "Fe"], "positions_A": [[-24.68, -3.928, 17.954], [-24.684, -2.489, 18.114], [-20.934, -6.092, 17.878], [-20.924, -4.638, 17.942], [-22.182, -3.923, 17.873], [-22.179, -2.481, 18.003], [-23.438, -1.768, 17.908], [-23.435, -0.321, 17.992], [-18.433, -6.095, 17.929], [-18.438, -4.645, 17.999], [-19.678, -3.907, 17.898], [-19.686, -2.486, 18.044], [-20.922, -1.772, 17.908], [-20.936, -0.328, 18.006], [-17.187, -3.929, 17.879], [-17.192, -2.486, 18.0], [-18.452, -1.781, 17.901], [-18.441, -0.336, 17.946], [-19.689, 0.394, 17.874], [-19.677, 1.835, 18.021], [-14.685, -3.924, 17.91], [-14.684, -2.484, 18.114], [-15.934, -1.765, 17.93], [-15.943, -0.319, 18.035], [-17.187, 0.398, 17.88], [-17.184, 1.842, 18.044], [-13.436, -1.769, 17.952], [-13.434, -0.322, 18.042], [-14.686, 0.396, 17.902], [-14.675, 1.841, 18.02], [-10.935, -1.763, 17.903], [-10.942, -0.316, 18.033], [-14.625, -2.41, 16.013], [-13.467, -0.386, 15.984], [-10.988, -0.179, 15.918], [-7.209, 1.857, 15.909], [-4.793, 1.87, 15.945], [-12.11, -2.614, 15.91], [-9.647, -2.432, 15.986], [-8.472, -0.416, 16.007], [-6.009, -0.245, 15.944], [-2.218, 1.821, 15.888], [-8.588, -4.675, 15.918], [-7.041, -2.491, 15.911], [-4.684, -2.45, 15.885], [-2.112, -2.535, 15.94], [-0.862, -0.364, 15.941], [-7.748, -4.762, 14.058], [-5.499, -3.752, 14.058], [-10.748, 1.587, 14.058], [-8.498, 2.598, 14.058], [-6.249, 3.608, 14.058], [-12.747, -1.876, 14.058], [-10.498, -0.866, 14.058], [-8.248, 0.144, 14.058], [-5.999, 1.154, 14.058], [-12.497, -4.329, 14.058], [-10.248, -3.319, 14.058], [-7.998, -2.309, 14.058], [-5.749, -1.299, 14.058], [-3.499, -0.289, 14.058], [-1.25, 0.722, 14.058], [-8.998, -4.04, 12.281], [-6.748, -3.03, 12.281], [-4.499, -2.02, 12.281], [-2.25, -1.01, 12.281], [-8.748, -6.494, 12.281], [-13.997, -1.154, 12.281], [-11.747, -0.144, 12.281], [-9.498, 0.866, 12.281], [-7.248, 1.876, 12.281], [-4.999, 2.886, 12.281], [-11.497, -2.598, 12.281], [-9.248, -1.587, 12.281], [-6.998, -0.577, 12.281], [-4.749, 0.433, 12.281], [-2.499, 1.443, 12.281], [-10.248, -3.319, 10.492], [-7.998, -2.309, 10.492], [-5.749, -1.299, 10.492], [-3.499, -0.289, 10.492], [-9.998, -5.772, 10.492], [-7.748, -4.762, 10.492], [-5.499, -3.752, 10.492], [-10.748, 1.587, 10.492], [-8.498, 2.598, 10.492], [-6.249, 3.608, 10.492], [-12.747, -1.876, 10.492], [-10.498, -0.866, 10.492], [-8.248, 0.144, 10.492], [-5.999, 1.154, 10.492], [-3.749, 2.165, 10.492], [-11.497, -2.598, 8.701], [-9.248, -1.587, 8.701], [-6.998, -0.577, 8.701], [-4.749, 0.433, 8.701], [-2.499, 1.443, 8.701], [-8.998, -4.04, 8.701], [-6.748, -3.03, 8.701], [-4.499, -2.02, 8.701], [-2.25, -1.01, 8.701], [-8.748, -6.494, 8.701], [-13.997, -1.154, 8.701], [-11.747, -0.144, 8.701], [-9.498, 0.866, 8.701], [-7.248, 1.876, 8.701], [-4.999, 2.886, 8.701], [-12.747, -1.876, 7.0], [-10.498, -0.866, 7.0], [-8.248, 0.144, 7.0], [-5.999, 1.154, 7.0], [-3.749, 2.165, 7.0], [-10.248, -3.319, 7.0], [-7.998, -2.309, 7.0], [-5.749, -1.299, 7.0], [-3.499, -0.289, 7.0], [-1.25, 0.722, 7.0], [-7.748, -4.762, 7.0], [-5.499, -3.752, 7.0], [-10.748, 1.587, 7.0], [-8.498, 2.598, 7.0], [-6.249, 3.608, 7.0]]}, "structure_after_dft": {"cell_A": [[-7.498, 4.329, 0.0], [-8.748, -6.494, 0.0], [0.0, 0.0, 25.114]], "symbols": ["B", "N", "B", "N", "B", "N", "B", "N", "B", "N", "B", "N", "B", "N", "B", "N", "B", "N", "B", "N", "B", "N", "B", "N", "B", "N", "B", "N", "B", "N", "B", "N", "Fe", "Fe", "Fe", "Fe", "Fe", "Fe", "Fe", "Fe", "Fe", "Fe", "Fe", "Fe", "Fe", "Fe", "Fe", "Fe", "Fe", "Fe", "Fe", "Fe", "Fe", "Fe", "Fe", "Fe", "Fe", "Fe", "Fe", "Fe", "Fe", "Fe", "Fe", "Fe", "Fe", "Fe", "Fe", "Fe", "Fe", "Fe", "Fe", "Fe", "Fe", "Fe", "Fe", "Fe", "Fe", "Fe", "Fe", "Fe", "Fe", "Fe", "Fe", "Fe", "Fe", "Fe", "Fe", "Fe", "Fe", "Fe", "Fe", "Fe", "Fe", "Fe", "Fe", "Fe", "Fe", "Fe", "Fe", "Fe", "Fe", "Fe", "Fe", "Fe", "Fe", "Fe", "Fe", "Fe", "Fe", "Fe", "Fe", "Fe", "Fe", "Fe", "Fe", "Fe", "Fe", "Fe", "Fe", "Fe", "Fe", "Fe"], "positions_A": [[-24.734, -3.901, 18.427], [-24.735, -2.453, 18.561], [-20.983, -6.055, 18.426], [-20.969, -4.602, 18.544], [-22.226, -3.89, 18.425], [-22.221, -2.448, 18.564], [-23.48, -1.731, 18.423], [-23.49, -0.288, 18.532], [-18.492, -6.053, 18.423], [-18.497, -4.606, 18.581], [-19.731, -3.879, 18.666], [-19.736, -2.454, 18.828], [-20.971, -1.742, 18.633], [-20.984, -0.306, 18.564], [-17.245, -3.893, 18.441], [-17.254, -2.452, 18.58], [-18.5, -1.747, 18.667], [-18.493, -0.313, 18.544], [-19.738, 0.419, 18.424], [-19.732, 1.865, 18.534], [-14.736, -3.904, 18.422], [-14.739, -2.455, 18.56], [-15.998, -1.733, 18.423], [-15.992, -0.287, 18.542], [-17.242, 0.426, 18.426], [-17.238, 1.87, 18.536], [-13.484, -1.733, 18.426], [-13.484, -0.286, 18.536], [-14.737, 0.433, 18.424], [-14.727, 1.876, 18.534], [-10.989, -1.734, 18.424], [-10.993, -0.287, 18.542], [-14.713, -2.43, 16.481], [-13.528, -0.36, 16.354], [-11.1, -0.199, 16.368], [-7.246, 1.877, 16.334], [-4.792, 1.871, 16.348], [-12.129, -2.537, 16.366], [-9.698, -2.385, 16.353], [-8.498, -0.322, 16.482], [-6.013, -0.244, 16.348], [-2.308, 1.757, 16.308], [-8.623, -4.567, 16.368], [-7.113, -2.505, 16.366], [-4.672, -2.338, 16.309], [-2.195, -2.459, 16.336], [-0.959, -0.327, 16.335], [-7.748, -4.762, 14.216], [-5.499, -3.752, 14.216], [-10.748, 1.587, 14.216], [-8.498, 2.598, 14.216], [-6.249, 3.608, 14.216], [-12.747, -1.876, 14.216], [-10.498, -0.866, 14.216], [-8.248, 0.144, 14.216], [-5.999, 1.154, 14.216], [-12.497, -4.329, 14.216], [-10.248, -3.319, 14.216], [-7.998, -2.309, 14.216], [-5.749, -1.299, 14.216], [-3.499, -0.289, 14.216], [-1.25, 0.722, 14.216], [-8.998, -4.04, 12.19], [-6.748, -3.03, 12.19], [-4.499, -2.02, 12.19], [-2.25, -1.01, 12.19], [-8.748, -6.494, 12.19], [-13.997, -1.154, 12.19], [-11.747, -0.144, 12.19], [-9.498, 0.866, 12.19], [-7.248, 1.876, 12.19], [-4.999, 2.886, 12.19], [-11.497, -2.598, 12.19], [-9.248, -1.587, 12.19], [-6.998, -0.577, 12.19], [-4.749, 0.433, 12.19], [-2.499, 1.443, 12.19], [-10.248, -3.319, 10.188], [-7.998, -2.309, 10.188], [-5.749, -1.299, 10.188], [-3.499, -0.289, 10.188], [-9.998, -5.772, 10.188], [-7.748, -4.762, 10.188], [-5.499, -3.752, 10.188], [-10.748, 1.587, 10.188], [-8.498, 2.598, 10.188], [-6.249, 3.608, 10.188], [-12.747, -1.876, 10.188], [-10.498, -0.866, 10.188], [-8.248, 0.144, 10.188], [-5.999, 1.154, 10.188], [-3.749, 2.165, 10.188], [-11.497, -2.598, 8.179], [-9.248, -1.587, 8.179], [-6.998, -0.577, 8.179], [-4.749, 0.433, 8.179], [-2.499, 1.443, 8.179], [-8.998, -4.04, 8.179], [-6.748, -3.03, 8.179], [-4.499, -2.02, 8.179], [-2.25, -1.01, 8.179], [-8.748, -6.494, 8.179], [-13.997, -1.154, 8.179], [-11.747, -0.144, 8.179], [-9.498, 0.866, 8.179], [-7.248, 1.876, 8.179], [-4.999, 2.886, 8.179], [-12.747, -1.876, 6.196], [-10.498, -0.866, 6.196], [-8.248, 0.144, 6.196], [-5.999, 1.154, 6.196], [-3.749, 2.165, 6.196], [-10.248, -3.319, 6.196], [-7.998, -2.309, 6.196], [-5.749, -1.299, 6.196], [-3.499, -0.289, 6.196], [-1.25, 0.722, 6.196], [-7.748, -4.762, 6.196], [-5.499, -3.752, 6.196], [-10.748, 1.587, 6.196], [-8.498, 2.598, 6.196], [-6.249, 3.608, 6.196]]}}], "notes_on_the_results": {"notes": ["in the first cell, the contact's top atoms have rearranged, by up to 1.24 Å over the learned potential's relaxation and DFT's, while the slab's underside was held flat, so the barriers and the step in the vacuum level include any change that this makes in the contact", "in the first cell, the learned potential slid the contact's top layer out of its crystal's stacking, and DFT left it 0.7 Å out without trying the crystal's own, so the barriers and the step in the vacuum level include any change that this makes in the contact", "in the second cell, the contact's top atoms have rearranged, by up to 1.23 Å over the learned potential's relaxation and DFT's, while the slab's underside was held flat, so the barriers and the step in the vacuum level include any change that this makes in the contact", "in the second cell, the learned potential slid the contact's top layer out of its crystal's stacking, and DFT left it 0.7 Å out without trying the crystal's own, so the barriers and the step in the vacuum level include any change that this makes in the contact", "the sheet is chemically bound, by over 1 J/m², so mixed states may lie in its gap, and the barriers only say where the free sheet's edges would lie"]}, "run_times": ["starting structure from the learned potential PET-MAD, 2 runs (107 to 122 atoms): 89 to 242 s each on 16 vCPUs (AMD EPYC).", "r²SCAN+rVV10 relaxation in our DFT code, 2 runs (107 to 122 atoms): 1,786 to 2,831 s each on 60 vCPUs (AMD EPYC).", "r²SCAN+rVV10 single point in our DFT code, 2 runs (107 to 122 atoms): 1,301 to 1,890 s each on 60 vCPUs (AMD EPYC).", "r²SCAN+rVV10 single points on the whole and its two parts in our DFT code, 2 runs (107 to 122 atoms): 401 to 552 s each on 60 vCPUs (AMD EPYC)."]}